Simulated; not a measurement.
{"formula": "Yb2Au", "space_group": "Pnma", "property": "Bader charges", "method": {"name": "r²SCAN, with Bader's analysis of the density", "program": "our DFT code", "known_error": "In our tests on over 100 crystals, our DFT code's and VASP's mean charges of an element differed by 0.01 e in the median, and by about 0.3 e at most, in perchlorates, where our DFT code's match a calculation with all the electrons."}, "notes": ["Sites are numbered by element in the order of the structure's list, and are given only where an element's atoms differ by 0.05 e or more.", "A Bader charge is not an oxidation state: in a salt it's usually smaller, and in an alloy it also counts how the atoms share the space.", "Our own script averages the atoms' charges, and gives any maximum of the density on a bond between two like atoms of a non-metal or metalloid to those atoms.", "Electrons between the atoms, as in an electride, count as an atom's unless the density has a maximum there.", "The values leave out spin–orbit coupling.", "The remaining notes are on the crystal's structure and ground state.", "r²SCAN binds trivalent Yb too weakly, by about 0.6 eV for each Yb atom beyond its usual error, and divalent YbCl₂ by 0.4, in our tests against measurement. It also puts Yb's filled 4f levels too high, which narrows the gap of a compound of divalent Yb or closes it."], "caution": "The crystal's structure or ground state is in some doubt; see the notes after the results.", "values": {"mean_charges_e": {"Yb": 1.15, "Au": -2.3}, "charges_of_unlike_sites_e": {"Yb1": 1.2, "Yb2": 1.1}, "mean_basin_volumes_Å3": {"Yb": 20.1, "Au": 39.4}}, "structure": {"cell": {"a": 7.614, "b": 4.522, "c": 9.242}, "sites": [["Yb", "4c", 0.0249, 0.25, 0.1702], ["Yb", "4c", 0.1452, 0.25, 0.5691], ["Au", "4c", 0.2513, 0.25, 0.8803]], "relaxed_in": "r²SCAN", "starting_structure": "a calculated one from the Materials Project"}, "ground_state": {"method": "r²SCAN", "program": "our DFT code", "energy_above_hull_meV_per_atom": 0, "magnetic_order": "none"}, "notes_on_the_results": {"notes": ["The remaining notes are on the crystal's structure and ground state.", "Spin–orbit coupling takes the ground state's density of states at the Fermi level from 0.99 to 2.38 per eV per atom. So large a change may come from a sharp peak, and is then unreliable."]}, "run_times": {"this_property": ["Our DFT code, r²SCAN single point with Bader charges (12 atoms, 280 k-points): 32 s on 16 vCPUs (AMD EPYC)."]}}